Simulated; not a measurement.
{"formula": "Y8GeAs4S3", "space_group": "R-3m", "property": "orbital make-up of the electronic states", "method": {"name": "r²SCAN, with Löwdin's projections of the states", "program": "our DFT code", "known_error": "In our tests on 61 crystals, our DFT code and VASP agreed within 0.05 eV on a centre and 1 point on a share nine times in ten, but another choice of orbitals often changes a share by 10 to 60% of itself, and typically moves a centre by 0.1 eV, or by 0.3 for an early metal's d and 0.7 for a metal's p."}, "notes": ["Our DFT code projects the states on free atoms' orbitals, made orthogonal by Löwdin's method, and our own script averages over energy, so counts and shares are approximate.", "A shell's centre is the mean energy of the middle 80% of its filled states, over all its element's atoms, and its marks are the means around their 10% and 90% points. Its count includes its share of the bonds, so a formally empty shell has one too.", "Energies are from the Fermi level, and states are counted down to −17 eV. A shell may have gaps between its marks, so its centre is a mean and needn't be a level. Weight in a distant band can pull a mark far out, and the centre too.", "Densities of states are of both spins, and are converged to about 5%, except beside narrow peaks and in dips. Those at the Fermi level are averaged over about 0.1 eV, so beside a steep edge they take in its tail.", "The rest of the states lies in shells that aren't named, such as most elements' outer s, or in no orbital, as between the atoms. Most metals' empty p shells aren't projected on, so their neighbours' counts and shares take in part of that weight.", "The d shell of Y is wide enough to take in part of the neighbours' states, so its weight in the filled states and at the Fermi level can be too high."], "structure": {"cell": {"a": 8.112, "c": 19.833}, "sites": [["Y", "6c", 0, 0, 0.2491], ["Y", "18h", 0.1654, 0.8346, 0.0829], ["Ge", "3a", 0, 0, 0], ["As", "3b", 0, 0, 0.5], ["As", "9d", 0.5, 0, 0.5], ["S", "9e", 0.5, 0, 0]], "relaxed_in": "r²SCAN", "starting_structure": "a calculated one from the Alexandria database"}, "values": {"filled_shells": {"Y 4d": {"electrons_per_atom": 2.0, "centre_eV": null, "lower_mark_eV": null, "upper_mark_eV": -0.9}, "Ge 4s": {"electrons_per_atom": 1.3, "centre_eV": -8.41, "lower_mark_eV": -8.4, "upper_mark_eV": -7.2}, "Ge 4p": {"electrons_per_atom": 3.3, "centre_eV": -1.86, "lower_mark_eV": -3.6, "upper_mark_eV": -1.1}, "As 4s": {"electrons_per_atom": 1.5, "centre_eV": -11.19, "lower_mark_eV": -11.5, "upper_mark_eV": -10.7}, "As 4p": {"electrons_per_atom": 4.0, "centre_eV": -3.08, "lower_mark_eV": -4.3, "upper_mark_eV": -2.1}, "S 3p": {"electrons_per_atom": 4.7, "centre_eV": -5.02, "lower_mark_eV": -5.7, "upper_mark_eV": -3.7}}, "states_at_the_fermi_level_per_eV_per_atom": 0.21, "mean_states_per_eV_per_atom_in_ranges_from_the_fermi_level": {"−1.5 to 0 eV": 0.19, "−0.3 to 0 eV": 0.19, "0 to 0.3 eV": 0.28, "0 to 1.5 eV": 0.4}, "shares_at_the_fermi_level_percent": {"Y 4d": 79, "As 4p": 8, "Ge 4p": 4, "S 3p": 4, "the rest": 5}, "states_at_the_fermi_level_per_eV_per_atom_of_its_element": {"Y 4d": 0.34, "Ge 4s": 0.002, "Ge 4p": 0.14, "As 4s": 0.002, "As 4p": 0.068, "S 3p": 0.043}}, "ground_state": {"method": "r²SCAN", "program": "our DFT code", "energy_above_hull_meV_per_atom": 9, "magnetic_order": "none"}, "notes_on_the_results": {"notes": ["Part of Y 4d lies far down, among the s bands, which pull its lower mark down to −9.6 eV, and can pull its centre too, which comes out at −3.56 eV, so neither is given as a value.", "Within 1.5 eV of the Fermi level the density of states, per eV and atom and averaged over about 0.1 eV, is highest (0.59) at the upper end of that range. Within 1.5 eV of the Fermi level it is lowest (0.053) at −0.90 eV."]}, "run_times": {"this_property": ["Our DFT code, r²SCAN single point with density of states (16 atoms, 6×6×6 k-mesh, 10×10×10 k-mesh for the density of states): 41 s on 16 vCPUs (AMD EPYC)."]}}